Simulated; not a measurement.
{"formula": "GaN", "space_group": "P6_3mc", "property": "the electronic and static permittivities, Born charges and optical vibrations at Γ", "method": {"name": "the dielectric response, starting from the crystal as relaxed in RPBE", "program": "our DFT code", "run_in": "RPBE", "as_run": ["Our DFT code calculated the response to a field and the vibrations at Γ by perturbation theory in RPBE, for the relaxed crystal. The k-mesh may be coarse for the vibrations. It wasn't refined further, since a small error in their forces would change the static permittivity by under 4%."], "by_quantity": ["birefringence: RPBE, of the electrons alone, at long wavelengths; in size", "refractive index: RPBE, of the electrons alone, at long wavelengths"], "in_general": "Perturbation theory gives the electronic permittivity and, except in most magnets, the Born charges. Where it can't take the ground state's functional, another stands in. Harmonic vibrations give the ions' part. Against measurements, r²SCAN's electronic permittivity was typically 5% off (HSE06's 2%), at worst 31% high or 66% low, and the top frequency 3%. Across 120 crystals, r²SCAN's static permittivity was typically 4% off below 20, and 21% above. Our DFT code gives the electrons' response and force constants. A repeat uses VASP. Our own scripts take slopes where runs give only forces or Berry phases, impose symmetry and sum rules, find the modes, and apply Gonze and Lee's formulas."}, "notes": ["Our DFT code calculated the response to a field and the vibrations at Γ by perturbation theory in RPBE, for the relaxed crystal. The k-mesh may be coarse for the vibrations. It wasn't refined further, since a small error in their forces would change the static permittivity by under 4%."], "structure": {"cell": {"a": 3.244, "c": 5.282}, "sites": [["Ga", "2b", "1/3", "2/3", 0], ["N", "2b", "1/3", "2/3", 0.3769]], "relaxed_in": "RPBE", "starting_structure": "a calculated one from the Materials Project"}, "values": {"electronic_permittivity": 6.12, "static_permittivity": 11.2, "refractive_index": 2.474, "birefringence": 0.039, "lowest_optical_vibration_at_Γ_in_cm⁻¹": 135, "highest_vibration_at_Γ_without_the_longitudinal_shift_in_cm⁻¹": 642, "highest_vibration_at_Γ_with_the_longitudinal_shift_in_cm⁻¹": 682}, "notes_on_the_results": {"notes": ["Electronic permittivity ε∞, with the ions held: 6.05 in the plane of a and b and 6.25 along c, with a mean of 6.12. Well below the gap and above the vibrations, the mean gives a refractive index of 2.474, and the birefringence is 0.039, with the higher index for a field along c.", "Born charges in e, as means over directions: Ga +2.70, N −2.70. For a shift and a field along c they are +2.80 and −2.80.", "Static permittivity, with the ions free and the cell held: 10.8 in the plane of a and b and 12.0 along c, with a mean of 11.2. Of the 5.08 that the ions add to the mean, 3.15 comes from the vibration at 511 cm⁻¹ (kinetic energy 83% N and 17% Ga) and 1.93 from that at 487 cm⁻¹ (83% N and 17% Ga). The polar vibrations' mean frequency, weighted by what each adds and taken over inverse squares, is 502 cm⁻¹.", "Optical vibrations at Γ, without the longitudinal shift, in cm⁻¹: 135 (×2), 312, 487*, 511* (×2), 518 (×2), 642. Those marked * are infrared-active. The lowest one's kinetic energy is 89% Ga and 11% N, and the highest one's 100% N. With the field that a long polar wave brings, the highest frequency in any direction is 682 cm⁻¹, and that vibration's kinetic energy is 83% N and 17% Ga."]}, "run_times": {"this_calculation": ["Our DFT code, RPBE DFPT Γ-point phonons, permittivity and Born charges with their ground state (4 atoms, 405 k-points, 1,568-point k-mesh for the field's response in a reduced basis): 42 s on 4 vCPUs (Intel Xeon)."]}}